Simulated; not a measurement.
{"material": "amorphous SiO₂/largely crystalline HfO₂ with an oxide layer of 75% Al and 25% Eu", "family": "dipole layers between amorphous silica and largely crystalline hafnia", "design": {"dopant": "Eu", "codopant": "Al", "share": 75}, "added_cations_1e14_per_cm2": {"Al": 5.44, "Eu": 1.81}, "method": "Learned potentials made this structure. NEP89 quenched the two films, and PET-MAD relaxed them, and then, with every mass set to 25 u, melted the middle of the stack at 5000 K, held it at 3200 K for 4.5 ps, cooled it to 1400 K in 9 ps and then to 100 K, and relaxed it. r²SCAN in VASP at 420 eV (PAW, Γ point, dipole correction) then relaxed it for up to 12 steps, towards 0.12 eV/Å. Atoms tagged 0 stayed where the potentials put them, and those tagged 2 moved as one body. A threshold shift is the vacuum step of a blank, which is the same stack with a layer of HfO₂, less this stack's. The learned potential is poor for open 4f shells, so it melted Y in place of Eu, and only the DFT relaxation tells the two apart. There Eu is trivalent, with its 4f electrons held in the core, so their levels are left out of the gap. Our DFT code has no PAW file of Eu, Gd or Yb with 4f in the core, so VASP calculated these cells. The undoped ones are our DFT code's.", "check_against_measurements": "This method missed its check: for six elements, differences between mean shifts were 0.32 V off, where 0.25 was allowed and predicting no change gives 0.44. That supports a large change's direction, and not its size. The other quantities are unchecked. Measured with Al alone, in other stacks: +40 mV for each 10¹⁴/cm² (Suarez-Segovia et al., IEEE Electron Device Letters), and +0.12 V for 0.56 nm of its oxide (Zheng et al., IEEE Transactions on Electron Devices, 2022). No measured shift was compared for Eu.", "limits": "There is no silicon channel, gate metal or fixed charge, and the layer was put at the interface by hand. The potentials have no explicit long-range electrostatics. PET-MAD's energies favour large dipoles more than r²SCAN's do, so it probably exaggerates differences between layers. The slab's free faces can set its gap. The melt's height is fixed by an assumed volume for each oxide, which the added thickness mostly repeats.", "note": "This is one small glass. Its step scatters from glass to glass by 0.6 to 1.2 V, depending on the layer, so only the mean of many is a prediction. A state's shares are of its weight inside VASP's PAW spheres, and another division would give other shares.", "zero_of_the_shifts": "The blank only adds HfO₂ to HfO₂, which should shift nothing, yet its vacuum step lies 0.26 ± 0.05 V from that of the stack with no layer, for an unknown cause. So the zero of these shifts is unsure by about that much, and those from the blank were mostly more negative than the measured ones.", "threshold_shift_of_all_cells_V": {"mean": 0.061, "standard_error": 0.088, "cells": 125, "mean_from_the_stack_with_no_layer": 0.329}, "r2SCAN": {"vacuum_step_hafnia_less_silica_eV": -1.588, "slab_gap_eV": 4.353, "highest_filled_state_shares": {"O": 0.93, "Si": 0.0, "Hf": 0.07, "Al": 0.0, "Eu": 0.0}, "lowest_empty_state_shares": {"O": 0.14, "Si": 0.0, "Hf": 0.85, "Al": 0.0, "Eu": 0.0}, "threshold_shift_V": 0.018, "largest_force_left_eV_per_angstrom": 0.115, "dopants": {"Al": {"effective_coordination_number": 4.3, "oxygen_bond_angstrom": 1.792, "share_of_its_oxygens_on_Si": 0.32, "share_of_its_oxygens_on_Hf": 0.72}, "Eu": {"effective_coordination_number": 5.08, "oxygen_bond_angstrom": 2.268, "share_of_its_oxygens_on_Si": 0.25, "share_of_its_oxygens_on_Hf": 0.67}}, "Si_O_Si_bridges": 41, "oxygens_on_one_Si": 15, "O_O_bonds": 0}, "structure_from_the_learned_potentials": {"cell_angstrom": [10.5, 10.5, 29.0], "elements": "O Si Si O O Si Si O O Si O O O O O O Si Si O O O O O Si O O O O O Si O O Si Si Si O O O O O Si O Si O O Si O Si O O O O O O Si Si Si O Si O Si O O O O O Si Si Si O O O O O O O Hf O O Hf Hf O Hf O Hf O O Hf O O O Hf O O Hf O Hf O O Hf O O O O Hf O O O Hf Hf O O O Hf O Hf O Hf O O O Hf O Hf O Hf O O O Hf O O Hf O O Hf O Hf O O O Hf O O Al Al Al O O O O O Al O Eu O O O O O Eu Al Al O", "tags": "01110110100100100000110011110000010110001101001101000110001101001101100012212112121121211212222111121122221221122221211121122112121112212211212211111111111111111111", "positions_angstrom": [[3.617, 1.126, 7.532], [3.566, 4.975, 15.042], [8.04, 0.803, 12.086], [8.548, 1.074, 10.612], [2.63, 7.328, 5.705], [6.932, 5.69, 11.792], [1.649, 1.326, 10.954], [6.095, 4.151, 5.942], [0.887, 7.116, 17.535], [1.507, 3.139, 6.328], [9.418, 0.23, 6.159], [1.912, 8.266, 10.128], [2.141, 4.634, 6.089], [0.182, 6.115, 6.151], [5.997, 2.863, 10.325], [10.441, 2.784, 5.996], [6.279, 2.517, 6.133], [1.749, 6.162, 6.481], [7.219, 9.412, 7.011], [8.988, 1.961, 8.082], [2.145, 10.425, 11.636], [9.92, 2.053, 15.87], [2.459, 2.173, 5.431], [8.832, 9.543, 7.112], [4.859, 3.954, 15.148], [4.293, 8.748, 10.994], [1.498, 4.36, 17.921], [2.415, 8.113, 12.7], [9.32, 8.074, 6.716], [2.61, 7.685, 8.801], [4.846, 8.746, 6.472], [6.202, 2.205, 7.732], [6.778, 5.261, 6.933], [7.576, 7.135, 14.79], [9.443, 6.507, 7.087], [0.462, 1.058, 9.856], [6.396, 4.294, 12.435], [1.699, 2.822, 7.923], [9.465, 6.393, 8.719], [7.808, 2.2, 5.681], [2.68, 7.369, 14.084], [5.76, 6.508, 11.021], [3.26, 8.761, 6.249], [0.3, 5.481, 10.971], [5.09, 1.649, 5.416], [9.194, 1.832, 6.457], [2.934, 1.706, 10.038], [2.7, 8.944, 11.37], [9.324, 9.931, 8.61], [8.168, 5.43, 10.814], [3.969, 6.852, 9.115], [2.619, 8.9, 7.726], [6.53, 4.688, 8.433], [2.459, 3.856, 14.587], [5.776, 2.865, 11.917], [3.077, 2.262, 8.559], [6.088, 8.315, 7.378], [6.265, 6.781, 6.888], [9.546, 6.252, 10.356], [1.272, 2.442, 12.01], [3.602, 1.123, 5.901], [9.665, 4.07, 13.697], [8.343, 5.433, 6.588], [1.749, 6.509, 8.089], [8.605, 6.765, 16.201], [3.829, 4.63, 18.756], [5.746, 3.326, 8.81], [9.482, 0.91, 9.265], [5.045, 7.601, 10.091], [5.972, 8.356, 9.011], [3.092, 10.142, 5.398], [4.138, 3.494, 8.659], [4.391, 2.205, 19.441], [0.277, 7.881, 21.578], [0.326, 9.632, 23.533], [0.961, 9.569, 19.773], [1.692, 9.63, 22.058], [9.037, 7.932, 14.185], [7.545, 3.057, 15.433], [6.94, 2.623, 22.076], [0.217, 7.721, 19.363], [5.529, 0.878, 21.588], [3.689, 2.194, 14.434], [7.826, 0.03, 16.25], [9.532, 4.374, 23.168], [6.437, 7.839, 17.638], [8.384, 9.628, 23.598], [7.741, 6.388, 18.183], [9.438, 5.825, 19.141], [8.052, 4.373, 21.79], [6.842, 2.62, 19.964], [6.94, 6.124, 22.076], [3.127, 9.628, 23.592], [8.386, 6.128, 23.598], [1.691, 2.629, 22.055], [6.512, 5.984, 15.237], [7.448, 9.61, 18.128], [3.302, 8.282, 15.228], [8.818, 8.186, 18.672], [6.944, 9.625, 22.072], [3.457, 7.387, 18.385], [1.456, 1.202, 17.845], [5.57, 2.624, 23.549], [5.525, 4.373, 21.59], [1.69, 6.13, 22.058], [2.806, 7.881, 21.774], [0.224, 9.453, 15.92], [8.055, 7.875, 21.785], [9.53, 7.876, 23.168], [5.626, 4.215, 19.483], [6.694, 5.897, 19.843], [5.526, 7.869, 21.589], [8.385, 2.623, 23.602], [9.532, 0.877, 23.167], [5.571, 6.122, 23.549], [4.452, 7.912, 16.878], [0.275, 4.379, 21.577], [2.85, 2.804, 18.349], [6.637, 10.006, 19.88], [2.187, 0.973, 14.571], [0.328, 2.63, 23.534], [0.884, 0.755, 15.98], [9.064, 0.359, 18.513], [4.274, 4.378, 23.17], [5.57, 9.626, 23.539], [0.228, 4.363, 19.486], [9.629, 2.807, 18.993], [2.809, 0.878, 21.772], [6.764, 4.459, 17.61], [4.274, 7.877, 23.17], [6.277, 1.123, 17.921], [7.41, 6.764, 12.974], [0.197, 0.949, 19.447], [2.805, 4.382, 21.774], [0.326, 6.128, 23.535], [7.026, 10.394, 14.531], [0.28, 0.883, 21.576], [4.275, 0.876, 23.169], [1.484, 6.127, 19.886], [1.526, 2.617, 19.97], [8.057, 0.876, 21.782], [10.486, 7.551, 15.779], [3.128, 2.629, 23.585], [3.128, 6.131, 23.59], [4.952, 0.834, 16.784], [5.802, 1.128, 19.748], [8.563, 8.121, 12.484], [5.334, 0.864, 15.012], [3.726, 2.088, 16.653], [3.397, 5.795, 16.411], [8.74, 1.198, 13.53], [4.35, 2.612, 12.599], [6.453, 4.362, 15.789], [1.214, 6.711, 14.469], [8.202, 2.207, 17.468], [9.363, 7.727, 11.053], [6.606, 1.516, 12.388], [4.516, 9.788, 17.311], [6.621, 8.501, 14.857], [3.614, 6.039, 13.799], [0.931, 4.434, 12.732], [2.545, 5.905, 18.122], [9.019, 2.732, 14.488], [7.754, 9.72, 12.466]]}, "structure_after_r2SCAN": {"cell_angstrom": [10.5, 10.5, 29.0], "elements": "O Si Si O O Si Si O O Si O O O O O O Si Si O O O O O Si O O O O O Si O O Si Si Si O O O O O Si O Si O O Si O Si O O O O O O Si Si Si O Si O Si O O O O O Si Si Si O O O O O O O Hf O O Hf Hf O Hf O Hf O O Hf O O O Hf O O Hf O Hf O O Hf O O O O Hf O O O Hf Hf O O O Hf O Hf O Hf O O O Hf O Hf O Hf O O O Hf O O Hf O O Hf O Hf O O O Hf O O Al Al Al O O O O O Al O Eu O O O O O Eu Al Al O", "tags": "01110110100100100000110011110000010110001101001101000110001101001101100012212112121121211212222111121122221221122221211121122112121112212211212211111111111111111111", "positions_angstrom": [[3.617, 1.126, 7.532], [3.561, 4.873, 15.0], [8.04, 0.776, 12.052], [8.544, 1.079, 10.589], [2.63, 7.328, 5.705], [6.952, 5.639, 11.769], [1.657, 1.295, 10.95], [6.095, 4.151, 5.942], [0.884, 6.996, 17.448], [1.507, 3.139, 6.328], [9.418, 0.23, 6.159], [1.912, 8.241, 10.132], [2.141, 4.634, 6.089], [0.182, 6.115, 6.151], [5.992, 2.847, 10.318], [10.441, 2.784, 5.996], [6.279, 2.517, 6.133], [1.749, 6.162, 6.481], [7.219, 9.412, 7.011], [8.988, 1.961, 8.082], [2.154, 10.391, 11.624], [9.923, 1.978, 15.79], [2.459, 2.173, 5.431], [8.832, 9.543, 7.112], [4.859, 3.867, 15.087], [4.306, 8.722, 11.002], [1.496, 4.254, 17.822], [2.432, 8.071, 12.687], [9.32, 8.074, 6.716], [2.61, 7.685, 8.801], [4.846, 8.746, 6.472], [6.202, 2.205, 7.732], [6.778, 5.261, 6.933], [7.54, 7.08, 14.75], [9.443, 6.507, 7.087], [0.465, 1.039, 9.859], [6.389, 4.259, 12.419], [1.699, 2.822, 7.923], [9.465, 6.393, 8.719], [7.808, 2.2, 5.681], [2.673, 7.286, 14.047], [5.805, 6.492, 10.992], [3.26, 8.761, 6.249], [0.349, 5.48, 10.896], [5.09, 1.649, 5.416], [9.194, 1.832, 6.457], [2.931, 1.692, 10.032], [2.709, 8.914, 11.367], [9.324, 9.931, 8.61], [8.203, 5.373, 10.812], [3.969, 6.852, 9.115], [2.619, 8.9, 7.726], [6.53, 4.688, 8.433], [2.447, 3.742, 14.61], [5.766, 2.825, 11.908], [3.077, 2.262, 8.559], [6.088, 8.315, 7.378], [6.265, 6.781, 6.888], [9.56, 6.227, 10.338], [1.285, 2.385, 12.034], [3.602, 1.123, 5.901], [9.667, 4.066, 13.662], [8.343, 5.433, 6.588], [1.749, 6.509, 8.089], [8.575, 6.642, 16.122], [3.82, 4.525, 18.672], [5.746, 3.326, 8.81], [9.488, 0.91, 9.257], [5.057, 7.585, 10.087], [5.972, 8.356, 9.011], [3.092, 10.142, 5.398], [4.138, 3.494, 8.659], [4.393, 2.114, 19.336], [0.266, 7.769, 21.455], [0.315, 9.52, 23.41], [0.957, 9.458, 19.669], [1.681, 9.518, 21.935], [9.019, 7.917, 14.17], [7.551, 3.038, 15.336], [6.93, 2.511, 21.953], [0.222, 7.621, 19.258], [5.518, 0.766, 21.465], [3.663, 2.093, 14.398], [7.807, -0.044, 16.174], [9.521, 4.262, 23.045], [6.446, 7.772, 17.573], [8.373, 9.516, 23.475], [7.729, 6.303, 18.12], [9.428, 5.701, 19.025], [8.041, 4.261, 21.666], [6.835, 2.509, 19.837], [6.93, 6.012, 21.953], [3.116, 9.516, 23.469], [8.375, 6.016, 23.475], [1.68, 2.517, 21.932], [6.419, 5.971, 15.205], [7.482, 9.525, 18.042], [3.345, 8.17, 15.179], [8.838, 8.074, 18.562], [6.933, 9.513, 21.948], [3.452, 7.288, 18.339], [1.455, 1.107, 17.749], [5.56, 2.512, 23.425], [5.514, 4.261, 21.467], [1.679, 6.018, 21.934], [2.796, 7.769, 21.651], [0.223, 9.346, 15.896], [8.044, 7.763, 21.661], [9.52, 7.764, 23.045], [5.613, 4.109, 19.383], [6.691, 5.785, 19.754], [5.515, 7.757, 21.466], [8.374, 2.511, 23.478], [9.522, 0.765, 23.044], [5.56, 6.01, 23.426], [4.459, 7.81, 16.843], [0.264, 4.267, 21.453], [2.846, 2.714, 18.26], [6.652, 9.899, 19.784], [2.191, 0.849, 14.54], [0.317, 2.518, 23.41], [0.856, 0.657, 15.91], [9.079, 0.247, 18.436], [4.263, 4.266, 23.047], [5.559, 9.514, 23.416], [0.226, 4.261, 19.38], [9.653, 2.681, 18.956], [2.798, 0.766, 21.649], [6.74, 4.389, 17.522], [4.263, 7.765, 23.047], [6.244, 0.969, 17.838], [7.429, 6.701, 12.964], [0.209, 0.844, 19.344], [2.794, 4.27, 21.651], [0.316, 6.016, 23.411], [7.013, 10.342, 14.461], [0.269, 0.771, 21.453], [4.264, 0.764, 23.045], [1.476, 6.012, 19.785], [1.541, 2.518, 19.867], [8.046, 0.764, 21.658], [10.451, 7.456, 15.726], [3.117, 2.517, 23.462], [3.117, 6.019, 23.466], [4.914, 0.707, 16.705], [5.786, 1.009, 19.64], [8.558, 8.089, 12.473], [5.317, 0.777, 14.947], [3.729, 1.995, 16.583], [3.4, 5.718, 16.353], [8.752, 1.176, 13.48], [4.341, 2.562, 12.584], [6.442, 4.322, 15.698], [1.189, 6.658, 14.42], [8.162, 2.161, 17.416], [9.355, 7.688, 11.049], [6.602, 1.475, 12.367], [4.431, 9.682, 17.235], [6.604, 8.464, 14.789], [3.547, 5.916, 13.732], [0.98, 4.444, 12.695], [2.536, 5.81, 18.042], [9.034, 2.704, 14.428], [7.762, 9.688, 12.427]]}, "run_times": ["melt and quench of 2 cells with the learned potential PET-MAD, 64 runs (164 atoms): 3,118 to 6,490 s each on 4 vCPUs (AMD EPYC).", "r²SCAN relaxation in VASP, 128 runs (164 atoms): 824 to 10,440 s each on 16 vCPUs (AMD EPYC, Intel Xeon).", "HSE06 single point in VASP, 4 runs (164 atoms): 1,146 to 2,116 s each on 16 vCPUs (AMD EPYC)."]}